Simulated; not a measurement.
{"formula": "Ba6MgPd", "space_group": "Amm2", "property": "electric field gradients and quadrupole couplings", "method": {"name": "r²SCAN", "program": "our DFT code", "known_error": "In our tests on 74 crystals, none a known magnet or with a U, 83 quadrupole couplings lay typically 10% from the measured ones, but small ones can be far off, and in four salts with nearly degenerate d orbitals Fe's Mössbauer splittings were mostly 1.6 to 3 times too large."}, "notes": ["The gradients are for atoms at rest. Vzz is the tensor's principal value of largest size. A coupling is the size of eQVzz/h, for the isotope's tabulated quadrupole moment Q (Stone, IAEA, INDC(NDS)-0833, 2021). A site's number counts its element's sites in the structure's order.", "The gradient at Pd is what is left of large parts that cancel. In our repeats of gradients over 0.3 × 10²¹ V/m² that passed our other checks, our DFT code's and VASP's sizes differed by over a quarter at 3 of 36 sites of Pd and 12 of 55 of Pt.", "The gradients are those of the magnetic state, whose order, uneven filling of the orbitals or slight distortion can give a site a gradient or an asymmetry that the structure's symmetry forbids. Where it makes a site's atoms differ, the largest is given. An NQR line leaves out the hyperfine field of that order, which would split it.", "The remaining notes are on the crystal's structure and ground state.", "r²SCAN can give a metal moments that are too large, or that the real one lacks, and can choose the wrong order."], "caution": "Some of these results are doubtful; see the notes after them.", "structure": {"cell": {"a": 4.637, "b": 12.385, "c": 14.62}, "sites": [["Ba", "2a", 0, 0, 0], ["Ba", "2b", 0.5, 0, 0.247], ["Ba", "4d", 0, 0.1621, 0.6972], ["Ba", "4e", 0.5, 0.2222, 0.4586], ["Mg", "2a", 0, 0, 0.4757], ["Pd", "2b", 0.5, 0, 0.5693]], "relaxed_in": "r²SCAN", "starting_structure": "a calculated one from the Alexandria database"}, "values": {"sites": {"Ba1": {"Vzz_1e21_V_per_m2": 2.58, "asymmetry": 0.09, "isotope": "137Ba", "quadrupole_coupling_size_MHz": 14.7, "highest_NQR_line_MHz": 7.36}, "Ba2": {"Vzz_1e21_V_per_m2": 0.91, "asymmetry": 0.62, "isotope": "137Ba", "quadrupole_coupling_size_MHz": 5.2, "highest_NQR_line_MHz": 2.76}, "Ba3": {"Vzz_1e21_V_per_m2": 4.84, "asymmetry": 0.86, "isotope": "137Ba", "quadrupole_coupling_size_MHz": 27.6, "highest_NQR_line_MHz": 15.4}, "Ba4": {"Vzz_1e21_V_per_m2": 4.33, "asymmetry": 0.12, "isotope": "137Ba", "quadrupole_coupling_size_MHz": 24.7, "highest_NQR_line_MHz": 12.4}, "Mg": {"Vzz_1e21_V_per_m2": 1.63, "asymmetry": 0.55, "Vzz_axis": "along b", "isotope": "25Mg", "quadrupole_coupling_size_MHz": 7.83, "highest_NQR_line_MHz": 2.23}, "Pd": {"Vzz_1e21_V_per_m2": 8.46, "asymmetry": 0.17, "isotope": "105Pd", "quadrupole_coupling_size_MHz": 135, "highest_NQR_line_MHz": 40.3}}}, "ground_state": {"method": "r²SCAN", "program": "our DFT code", "energy_above_hull_meV_per_atom": 51, "magnetic_order": "ferromagnetic"}, "notes_on_the_results": {"notes": ["At Ba1, Ba2, Ba3, Ba4 and Pd, a coarser mesh of k-points may change the gradient by up to a quarter, or by 0.04 × 10²¹ V/m² where it is small.", "Where the asymmetry is near 1, Vzz's sign and axis say little.", "The remaining notes are on the crystal's structure and ground state.", "The crystal's relaxation moved far from the starting structure."]}, "run_times": {"this_property": ["Our DFT code, r²SCAN single point with electric field gradients, 2 runs (8 atoms, spin-polarised): 9.0 min (480 k-points) and 23 min (980 k-points) on 16 vCPUs (AMD EPYC)."]}}